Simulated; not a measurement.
{"formula": "Eu(OH)2·H2O", "space_group": "P2_1/m", "property": "plasma frequency and Fermi velocity", "method": {"name": "r²SCAN", "program": "The DFT code and BoltzTraP2 26.3.1", "known_error": "In our tests on 28 metals, its plasma frequencies missed the measured ones by 13% in the median and were mostly too high, most of all in the magnets Fe and FeSn, at 1.7 and 2.6 times the measured."}, "notes": ["BoltzTraP2 interpolated the bands from 1021 irreducible k-points. The sums over the Fermi surface are at 300 K, without spin–orbit coupling. The plasma frequency is Drude's, unscreened. All electrons are taken to have one mean free path λ, which isn't calculated. Correlations that make electrons heavier are left out.", "r²SCAN puts europium's filled 4f states too high, so the real crystal may be a semiconductor, with no Fermi surface.", "These are the figures of the magnetic order that is given, and can change much with that order.", "The remaining notes are on the crystal's structure and ground state.", "r²SCAN can make the volume of a compound of divalent Eu 5% too small.", "Going by its formulas, the lowest mixture of competing phases holds more trivalent Eu than the crystal does. r²SCAN binds that ion too weakly, and so puts the crystal too low against that mixture, by up to about 80 meV per atom.", "r²SCAN can choose the wrong magnetic order in a metal."], "caution": "Some of these results are doubtful; see the notes after them.", "values": {"plasma_frequency_eV": 0.58, "rms_fermi_velocity_1e5_m_per_s": 1.2, "resistivity_times_mean_free_path_1e-16_ohm_m2": 357, "lowest_plasma_frequency_eV": 0.57, "highest_plasma_frequency_eV": 0.59, "resistivity_times_mean_free_path_along_best_axis_1e-16_ohm_m2": 322, "resistivity_times_mean_free_path_along_worst_axis_1e-16_ohm_m2": 401, "spin_polarisation_of_current_percent": 9}, "structure": {"cell": {"a": 6.107, "b": 3.95, "c": 6.611, "beta": 110.62}, "sites": [["Eu", "2e", 0.1348, 0.25, 0.2825], ["O", "2e", 0.1593, 0.25, 0.6909], ["O", "2e", 0.5842, 0.25, 0.3718], ["O", "2e", 0.8003, 0.25, 0.9281], ["H", "2e", 0.2143, 0.25, 0.8472], ["H", "2e", 0.6394, 0.25, 0.9187], ["H", "4f", 0.3354, 0.5539, 0.6671]], "relaxed_in": "r²SCAN", "starting_structure": "a guess, made by putting other elements into another crystal's structure, and relaxing or resizing it with learned potentials"}, "ground_state": {"method": "r²SCAN", "program": "dft", "energy_above_hull_meV_per_atom": 14, "magnetic_order": "ferromagnetic", "kind_of_order_is_decided_in_this_method": false}, "notes_on_the_results": {"notes": ["The plasma frequency is 0.59 eV normal to the ab plane, 0.58 along b and 0.57 along a, with a root mean square of 0.58.", "The resistivity times λ is 322 × 10⁻¹⁶ Ω m² along b, 356 at 4° from c and 401 at 4° from the normal to the bc plane, with a harmonic mean of 357.", "The mean plasma frequency is 0.43 eV for the majority spin and 0.39 eV for the minority spin, which add in squares. In these sums the two spins have 0.08 and 0.01 states per eV and atom, with root-mean-square velocities of 0.91 and 3.25 × 10⁵ m/s. With one relaxation time, the current's spin polarisation is 9%, in favour of the majority spin.", "In this method it has few carriers, whose number rests on a slight overlap of the bands, so these figures are only rough.", "The remaining notes are on the crystal's structure and ground state.", "The crystal lies 14 meV per atom above another structure of this formula, one built by analogy in space group Pmc2_1.", "The magnetic order is undecided, since the lowest states are too close to rank with confidence.", "r²SCAN puts europium's filled 4f states too high, which often closes a gap, and then makes its magnetic order unreliable. In that functional the crystal's electrons nearly fill whole bands, so the real one may well be a semiconductor."]}, "run_times": {"this_property": ["r²SCAN single point with band energies, 5 runs (16 atoms, 588 k-points, spin-polarised): from 31 s (bands at 144 k-points) to 80 s (bands at 1,021 k-points) on 16 vCPUs (Intel Xeon), summing to 4.3 min.", "BoltzTraP2, band interpolation and Boltzmann transport, 3 runs (16 atoms, 16 bands): from 7 s (385 irreducible k-points) to 14 s (1,021 irreducible k-points) on 4 vCPUs (AMD EPYC), summing to 29 s.", "Together these used 70 vCPU-minutes."]}}